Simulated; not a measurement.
{"formula": "LaCuFeO4(O2)", "space_group": "P1", "property": "effective masses", "method": {"name": "r²SCAN+U without spin–orbit coupling or phonons, as the bare bands' conductivity masses, averaged over each edge's carriers at 300 K", "program": "The DFT code and BoltzTraP2 26.3.1"}, "notes": ["A carrier's mass is the harmonic mean over directions.", "The distance to the next band is the least at one k-point, among the states within 0.1 eV of the edge.", "The moments are held in their order, which a real crystal may have lost at 300 K. Another order, even of nearly the same energy, can halve or double a heavy mass.", "Values are capped at 50 mₑ. A heavier mass is only rough, and the interpolation's noise can make it far too light.", "These masses can depend strongly on the U, and with the same U two codes differed by a quarter in one of our tests. Real carriers in such a crystal may hop as small polarons, which are left out.", "The remaining notes are on the crystal's structure and ground state.", "r²SCAN binds monovalent Cu in oxides too weakly against divalent Cu and the metal, by about 0.1 eV for each Cu atom in our test against measurement. So it makes Cu₂O unstable against CuO and Cu, though the real one is stable.", "In our tests on oxides, the gap in r²SCAN with a U missed measured ones by 0.5 eV on average, and was about as often too wide as too narrow.", "r²SCAN+U can choose the wrong magnetic order, or give one to a crystal that really has none."], "caution": "Some of these results are doubtful; see the notes after them.", "values": {"electron_mass_mₑ": 25, "electron_masses_by_direction_mₑ": {"at 16° from [1−1−1]": 10, "at 14° from [01−1]": "over 50", "at 15° from [110]": "over 50"}, "electron_density_of_states_mass_mₑ": 19, "effective_density_of_conduction_states_at_300_K_per_cm3": 2.1e+21, "distance_to_the_next_conduction_band_of_its_spin_eV": 0.17, "hole_mass_mₑ": 6.7, "hole_masses_by_direction_mₑ": {"at 2° from a": 2.8, "at 2° from the normal to the ab plane": 18, "at 11° from the normal to the ac plane": 29}, "hole_density_of_states_mass_mₑ": 13, "effective_density_of_valence_states_at_300_K_per_cm3": 1.2e+21, "distance_to_the_next_valence_band_of_its_spin_eV": 0.02}, "structure": {"cell": {"a": 4.101, "b": 5.106, "c": 6.505, "alpha": 77.55, "beta": 76.06, "gamma": 72.42}, "sites": [["La", "1a", 0, 0, 0], ["Cu", "1a", 0.253, 0.1519, 0.4839], ["Fe", "1a", 0.7634, 0.7306, 0.6416], ["O", "1a", 0.2009, 0.428, 0.1009], ["O", "1a", 0.2183, 0.817, 0.6407], ["O", "1a", 0.2542, 0.4716, 0.2793], ["O", "1a", 0.5972, 0.8385, 0.9168], ["O", "1a", 0.6989, 0.9769, 0.3704], ["O", "1a", 0.9053, 0.3426, 0.6747]], "relaxed_in": "r²SCAN+U (U = 2.5 eV on Fe)", "starting_structure": "a calculated one from the Alexandria database"}, "ground_state": {"method": "r²SCAN+U", "program": "dft", "energy_above_hull_meV_per_atom": 159, "magnetic_order": "antiferromagnetic"}, "notes_on_the_results": {"notes": ["Electrons: 10.4 mₑ at 16° from [1−1−1], 69 at 14° from [01−1] and 100 at 15° from [110], with a harmonic mean of 24.9. Their density-of-states mass, with all bands and valleys, is 18.9 mₑ. At the edge's own wavevector, the next band of its spin lies 0.41 eV higher. Among the states within 0.1 eV of the edge, that vertical distance falls to about 0.17 eV.", "The gap of these bands, 1.01 eV, is well under HSE06's, 2.20, but HSE06 can overstate the gaps of such compounds, so either may be the nearer.", "The magnetic cell is twice as large as the crystal's primitive cell. That folds the bands, so the next band can be the same one, brought from another wavevector."], "on_the_method": {"known_error": "We have no test on magnets or on bands as narrow as its electrons' and holes', whose masses depend strongly on the functional and the U, and whose real carriers often hop as small polarons."}}, "run_times": {"this_property": ["r²SCAN+U single point with band energies, 5 runs (18 atoms, 168 k-points, spin-polarised): from 32 s (bands at 2 k-points) to 99 s (bands at 320 k-points) on 16 vCPUs (AMD EPYC), summing to 6.2 min.", "BoltzTraP2, band interpolation and Boltzmann transport (18 atoms, 18 bands, 382 irreducible k-points): 11 s on 4 vCPUs (AMD EPYC).", "Together these used 1.7 vCPU-hours."]}}